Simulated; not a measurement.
{"formula": "CdSbO2I", "space_group": "P2_1/m", "property": "band gap", "method": {"name": "HSE06, without phonons or spin–orbit coupling, but for the values that name the coupling", "program": "dft", "known_error": "In our tests on 31 oxides and halides of Zn, Cd, Ga, In, Ge, Sn or Sb, HSE06's gap was nearly always narrower than the measured one, by 0.55 eV on average."}, "notes": ["HSE06's band edges were sought on its k-mesh, at points where the ground state's bands lie at or near their edges, and where its own levels pointed to a narrower gap. So a place that symmetry doesn't fix is usually taken from those bands, and is only rough.", "The change that spin–orbit coupling makes to the gap is from HSE06 made self-consistent with it.", "Coordinates of k are in the reciprocal axes of the conventional cell."], "structure": {"cell": {"a": 6.965, "b": 4.032, "c": 7.73, "beta": 104.08}, "sites": [["Cd", "2e", 0.1733, 0.25, 0.4324], ["Sb", "2e", 0.1432, 0.25, 0.9017], ["O", "2e", 0.9706, 0.25, 0.0883], ["O", "2e", 0.9746, 0.25, 0.6506], ["I", "2e", 0.5451, 0.25, 0.2969]], "relaxed_in": "r²SCAN", "starting_structure": "a calculated one, made by putting other elements into a structure from the Materials Project or the Crystallography Open Database and relaxing it with the learned potential PET-OMat"}, "values": {"band_gap_eV": 2.33, "gap_type": "indirect", "valence_top_at": "near k = (0.42, 0, −0.6)", "conduction_bottom_at": "zone-boundary point k = (0, 0, 0.5)", "least_direct_gap_eV": 2.77, "least_direct_gap_at": "near k = (0.22, 0, 0.31)", "band_gap_with_spin_orbit_eV": 2.24, "least_direct_gap_with_spin_orbit_eV": 2.67}, "ground_state": {"method": "r²SCAN", "program": "dft", "energy_above_hull_meV_per_atom": 15, "band_gap_eV": 1.83, "band_gap_with_spin_orbit_eV": 1.77, "magnetic_order": "none"}, "run_times": {"this_property": ["HSE06 single point with band energies, 2 runs (10 atoms): 8 s (16 k-points, bands at 2 k-points) and 20 s (50 k-points, bands at 5 k-points) on 16 vCPUs (Intel Xeon).", "HSE06+SOC single point with band energies (10 atoms, 16 k-points, bands at 2 k-points): 2.3 min on 16 vCPUs (Intel Xeon).", "Together these used 44 vCPU-minutes."]}}